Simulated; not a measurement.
{"formula": "CoVSe3", "space_group": "Ama2", "property": "band gap", "method": {"name": "HSE06, without phonons or spin–orbit coupling", "program": "dft", "known_error": "In our tests on 44 magnetic insulators of 3d metals, HSE06 missed the measured gap, mostly an edge of absorption, by 0.7 eV on average, and was usually too wide."}, "notes": ["Whether the gap is direct is judged in the zone of the magnetic cell, which is twice as large as the crystal's primitive cell and folds its bands.", "HSE06 can open a false gap in a magnetic chalcogenide, pnictide or intermetallic compound of V, Cr, Fe, Co or Ni that is really a metal, or make a real gap far too wide: in one of our tests three times the measured one.", "The remaining notes are on the crystal's structure and ground state.", "r²SCAN's large moments can open a gap in a chalcogenide or pnictide of Fe, Co or Ni that is really a metal, as FeSe is, though a real gap may also be over twice as wide.", "r²SCAN+rVV10 can choose the wrong magnetic order, or give one to a crystal that really has none."], "caution": "The crystal's structure or ground state is in some doubt; see the notes after the results.", "values": {"band_gap_eV": 0.96, "gap_type": "direct", "least_direct_gap_eV": 0.96}, "structure": {"cell": {"a": 3.577, "b": 21.245, "c": 5.803}, "sites": [["Co", "4b", 0.25, 0.1323, 0], ["V", "4b", 0.25, 0.3299, 0.1521], ["Se", "4b", 0.25, 0.1255, 0.3941], ["Se", "4b", 0.25, 0.2334, 0.845], ["Se", "4b", 0.25, 0.4268, 0.3669]], "relaxed_in": "r²SCAN+rVV10", "starting_structure": "a calculated one from the Alexandria database"}, "ground_state": {"method": "r²SCAN+rVV10", "program": "dft", "energy_above_hull_meV_per_atom": 148, "band_gap_eV": 0.18, "magnetic_order": "antiferromagnetic"}, "notes_on_the_results": {"notes": ["The remaining notes are on the crystal's structure and ground state.", "In its magnetic order, a distortion strains the crystal by up to 0.6% and shifts atoms by up to 0.04 Å, which is averaged out in the structure that is given."]}, "run_times": {"this_property": ["HSE06 single point with band energies, 3 runs (20 atoms, 25 k-points, spin-polarised): from 2.4 min (bands at 10 k-points) to 2.7 min (bands at 5 k-points) on 32 vCPUs (Intel Xeon), summing to 7.6 min.", "PBEsol+U single point, 6 runs (20 atoms, 6 k-points, spin-polarised): 17 to 36 s each on 4 vCPUs (Intel Xeon), summing to 2.6 min.", "PBEsol+U search for the lowest filling of the orbitals (20 atoms, 6 k-points, spin-polarised, light settings): 5.8 min on 4 vCPUs (Intel Xeon).", "Together these used 4.6 vCPU-hours."]}}